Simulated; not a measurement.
{"formula": "Sn2MoO6", "space_group": "P4_2/mnm", "property": "surface energy and band edges", "of": {"face": "(1 0 0)", "termination": "O (out of 3 O), with 2 O (out of 3 O) at 0.51 Å and Sn2Mo at 1.42 Å beneath it as cut"}, "method": {"name": "r²SCAN+U (U = 2.7 eV on Mo) on a slab", "program": "dft"}, "notes": ["The cut isn't flat, but goes round some atoms.", "The cut breaks 17.6 Sn–O (2.05 to 2.09 Å) bonds per nm², for the two new faces together.", "In the slab, the orbitals that have a U started from the crystal's own filling. The free atoms were slightly shaken. The outer ions' other fillings weren't searched, and one may lie lower.", "The slab is bare and stoichiometric. A learned potential (PET-OMat) chose its cut and starting positions, from which r²SCAN+U relaxed it.", "The values leave out spin–orbit coupling.", "The remaining notes are on the crystal's structure and ground state.", "The gap in r²SCAN+U may be too narrow, but a U on Mo or W can also open a gap in a crystal that is really a metal.", "r²SCAN+U can choose the wrong magnetic order, or give one to a crystal that really has none."], "caution": "Some of these results are doubtful; see the notes after them.", "structure": {"cell": {"a": 4.725, "c": 9.626}, "sites": [["Sn", "4e", 0, 0, 0.3329], ["Mo", "2a", 0, 0, 0], ["O", "4f", 0.3011, 0.3011, 0], ["O", "8j", 0.3061, 0.3061, 0.3344]], "relaxed_in": "r²SCAN+U (U = 2.7 eV on Mo)", "starting_structure": "a calculated one from the Alexandria database", "slab": {"atoms": 72, "thickness_A": 18.9, "surface_cell": {"a": 4.73, "b": 9.63, "gamma": 90.0}}}, "values": {"surface_energy_J_per_m2": null, "ionisation_energy_eV": null, "electron_affinity_eV": null}, "ground_state": {"method": "r²SCAN+U", "program": "dft", "energy_above_hull_meV_per_atom": 17, "magnetic_order": "antiferromagnetic"}, "notes_on_the_results": {"notes": ["The slab, or the cell that it's set against, may not have kept the crystal's state of spins and orbitals. So its figures are unreliable, and none is given as a value."], "on_the_method": {"known_error": "None applies, since it gives no value."}}, "run_times": {"this_property": ["The learned potential PET-OMat, first guess at the structure, which DFT may not use (36 atoms): 11 s on 4 vCPUs (Intel Xeon).", "The learned potential PET-OMat, screening and relaxations of candidate slabs, 4 runs: from 98 s (at most 96 atoms, 1 face) to 8.5 min (at most 200 atoms, 9 faces) on 16 vCPUs, summing to 15 min.", "r²SCAN+U relaxation in a fixed cell, 9 runs (spin-polarised): from 1.9 min (36 atoms, 45 k-points, 6 steps) to 17 min (72 atoms, 32 k-points, cell with vacuum, 10 steps) on 16 vCPUs (AMD EPYC), summing to 58 min.", "r²SCAN+U single point, 11 runs (spin-polarised): from 17 s (36 atoms, 45 k-points) to 7.4 min (72 atoms, 72 k-points, cell with vacuum) on 16 vCPUs (AMD EPYC), summing to 26 min.", "r²SCAN+U single point with band energies, 3 runs (spin-polarised): from 18 s (36 atoms, 45 k-points, bands at 1 k-point) to 12 min (180 atoms, 6 k-points, bands at 14 k-points, cell with vacuum) on 16 vCPUs (AMD EPYC), summing to 18 min.", "HSE06 single point with band energies, 2 runs (36 atoms, 45 k-points, bands at 2 k-points, spin-polarised): 86 to 94 s each on 32 vCPUs (AMD EPYC).", "PBEsol+U single point, 2 runs (36 atoms, 12 k-points, spin-polarised): 20 s each on 4 vCPUs (AMD EPYC).", "PBEsol+U search for the lowest filling of the orbitals (36 atoms, 12 k-points, spin-polarised, light settings): 2.1 min on 4 vCPUs (AMD EPYC).", "HSE06 single point (108 atoms, 4 k-points, spin-polarised, cell with vacuum): 4.3 h on 32 vCPUs (Intel Xeon).", "HSE06 single point, unfinished (72 atoms, 6 k-points, spin-polarised, cell with vacuum): 20 h on 16 vCPUs (AMD EPYC).", "Together these used 490 vCPU-hours.", "These runs were for 3 cuts of its faces together."]}}